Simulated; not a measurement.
{"formula": "ScPd3Ga", "space_group": "Cmcm", "property": "optical response and colour of a metal", "method": {"name": "r²SCAN", "program": "dft", "known_error": "In our tests on 21 metals, its reflectance near 633 nm missed the measured one by 4 percentage points in the median, but by 19 to 28 in copper, TiN and AuAl₂, and in an earlier test by 38 in VN."}, "notes": ["The spectrum is that of independent particles, without local fields or spin–orbit coupling. The free electrons' damping isn't calculated, but taken as 0.1 eV. The transitions between bands are smeared by 0.1 eV, and their lifetimes, which would smooth peaks and dips, are left out.", "A reflectance is a flat surface's at normal incidence, and the colour is that of its mirror reflection in daylight. They and ε are means over polarisations. The film is free-standing and has that mean ε, and the sunlight is AM1.5G. The sphere is far smaller than the wavelength, and a value for a range is a mean over photon energy. The dip is the lowest clear local minimum from 390 to 750 nm, and its place is only rough.", "The lowest plasmon is taken as the first energy at which ε₁ rises through zero with an ε₂ under 2, or under 5 if that zero is sharp. The strongest peak of energy loss can lie far higher. Over 8 eV ε₁ often grazes zero, so the plasmon can be many eV wide, and another zero could have counted. Its energy hasn't been tested against measurement."], "structure": {"cell": {"a": 4.555, "b": 15.199, "c": 4.531}, "sites": [["Sc", "4c", 0, 0.1486, 0.25], ["Pd", "4c", 0, 0.5556, 0.25], ["Pd", "4c", 0, 0.7482, 0.25], ["Pd", "4c", 0, 0.9422, 0.25], ["Ga", "4c", 0, 0.359, 0.25]], "relaxed_in": "r²SCAN", "starting_structure": "a calculated one from the Alexandria database"}, "values": {"unscreened_plasma_energy_of_free_electrons_eV": 4.88, "least_unscreened_plasma_energy_over_polarisations_eV": 3.72, "polarisation_of_plasmon_and_onset": "along c", "lowest_plasmon_eV": 12.46, "interband_onset_eV": null, "reflectance_percent": {"450 nm": 39, "550 nm": 48, "633 nm": 50, "650 nm": 51}, "permittivity_at_633_nm": {"ε1": 0.9, "ε2": 13}, "dip_in_reflectance": {"wavelength_nm": 390, "reflectance_percent": 39}, "interband_ε2": {"0.5 eV": 71, "0.75 eV": 40, "1 eV": 24, "1.25 eV": 15, "1.5 eV": 12, "2 eV": 13, "3 eV": 11, "5 eV": 7.8}, "colour_CIELAB": {"L*": 75, "a*": -1, "b*": 8, "C*": 8}, "sunlight_absorbed_by_an_opaque_piece_percent": 41, "daylight_through_a_10_nm_film_percent": 32, "width_of_hyperbolic_range_eV": 0.0, "absorption_of_a_small_sphere_in_water_um2_per_um3": {"400 to 700 nm": 20, "700 to 1350 nm": 6.6}, "mean_interband_ε2_from_800_to_2500_nm": 29}, "ground_state": {"method": "r²SCAN", "program": "dft", "energy_above_hull_meV_per_atom": 53, "magnetic_order": "none"}, "notes_on_the_results": {"notes": ["The free electrons' plasma energy is 4.88 eV (5.2 along a, 3.7 along b and 5.6 along c). The plasmon is given for light polarised along c, where the crystal conducts best. That polarisation's ε₁ first rises through zero at 2.47 eV, but with an ε₂ of 8.6 that is too damped to count as a plasmon. The lowest zero that is sharp, or has little loss, is the plasmon at 12.46 eV.", "Up to 8 eV, the mean ε₂ of the transitions between bands has a local peak of 14 at 3.6 eV. For light polarised along c, the ε₂ of the transitions between bands is already over 1 at 0.3 eV, the lowest energy that is looked at, so no onset is given. A clear window, in which it stays under 1 just above the plasmon, is looked for only where the plasmon lies under 5 eV.", "At 633 nm, by axis, ε is −3.8 + 11i along a, 10 + 18i along b and −3.5 + 8.9i along c. Depending on the polarisation, it reflects 53% along a, 47% along b and 50% along c, a contrast of 6 points.", "The absorption of a small sphere of it in water has no strong, clear peak between 0.5 and 5 eV, but rises to 64 μm² per μm³ by 5 eV. The sphere's plasmon needs ε₁ near −3.5 and a small ε₂.", "From 1.34 eV to 2.40 eV, ε₁ is negative for one polarisation and positive for another, and that is the widest of several such stretches. But to count as hyperbolic it has to be larger in size than ε₂ in both, and no such range is 0.05 eV wide. Within that stretch it comes nearest at 1.86 eV, where ε is −4.8 + 11i along a, 9.4 + 16i along b and −5.2 + 8.6i along c."]}, "run_times": {"this_property": ["r²SCAN single point with independent-particle optics (10 atoms, 400 k-points, 100-point k-mesh for the optics, 168 bands, k·p interpolation between the k-points): 1.7 min on 4 vCPUs (AMD EPYC)."]}}